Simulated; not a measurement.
{"formula": "Sr3MnAs3", "space_group": "Pnma", "property": "magnetic ground state among collinear orders", "method": {"name": "r²SCAN+rVV10", "program": "dft", "known_error": "On metals of V to Ni other than oxides and halides in our tests, it told rightly whether a magnet has a net moment or is an antiferromagnet in 82 of 96, made strong magnets' net moments 14% too large on average, and gave moments to 13 of 22 that have no magnetic order. Its competing phases and elements may have used any of our builds. Put on one zero, their energies agreed within 0.13 meV per atom in nine of ten, but about one magnetic run in fifty ended in another state."}, "notes": ["The moments are spins alone, and a site's is that within a sphere whose radius is about 0.4 of its atom's shortest bond.", "A label such as As1 counts that element's sites, in the structure's order.", "The polarisation is averaged over about 0.1 eV.", "r²SCAN+rVV10 can give a metal moments that are too large, or that the real one lacks, and can choose the wrong order."], "caution": "Some of these results are doubtful; see the notes after them.", "values": {"magnetic_order": "ferromagnetic", "kind_of_order_is_decided_in_this_method": true, "net_moment_μB_per_formula_unit": 4.0, "magnetisation_T": 0.24, "site_moments_μB": {"Mn": 3.94, "As1": -0.08, "As2": -0.09, "As3": -0.1}, "spin_polarisation_at_fermi_level_percent": 100, "whole_band_gap_of_the_insulating_spin_eV": 1.53, "list_of_orders": [{"order": "parallel spins", "energy_meV_per_magnetic_atom": 0}, {"order": "spins opposed in none of the Mn–Mn pairs at 4.45 Å, all at 6.20 Å and all at 6.47 Å", "energy_meV_per_magnetic_atom": 12.5}, {"order": "spins opposed in none of the Mn–Mn pairs at 4.45 Å, none at 6.20 Å and half at 6.47 Å", "energy_meV_per_magnetic_atom": 16.2}, {"order": "spins opposed in none of the Mn–Mn pairs at 4.45 Å, all at 6.20 Å and half at 6.47 Å", "energy_meV_per_magnetic_atom": 20}, {"order": "spins opposed in all of the Mn–Mn pairs at 4.45 Å, half at 6.20 Å and all at 6.47 Å", "energy_meV_per_magnetic_atom": 98}]}, "structure": {"cell": {"a": 12.681, "b": 4.446, "c": 13.835}, "sites": [["Sr", "4c", 0.073, 0.25, 0.1058], ["Sr", "4c", 0.2769, 0.25, 0.2854], ["Sr", "4c", 0.3594, 0.25, 0.9913], ["Mn", "4c", 0.0527, 0.25, 0.7037], ["As", "4c", 0.0335, 0.25, 0.3434], ["As", "4c", 0.1003, 0.25, 0.8826], ["As", "4c", 0.234, 0.25, 0.6232]], "relaxed_in": "r²SCAN+rVV10", "starting_structure": "a calculated one from the Alexandria database"}, "ground_state": {"method": "r²SCAN+rVV10", "program": "dft", "energy_above_hull_meV_per_atom": 57}, "notes_on_the_results": {"notes": ["By their coarse meshes of k-points, the list's energies can be several meV off.", "This is the lowest state found from ten collinear starts. The list's distances and energies, per Mn, are from rougher runs with fewer k-points, on the structure relaxed from parallel spins. With the full k-points, and relaxed only where that promised a gain, the best other state lies 10.7 meV per Mn higher. The list leaves out further states, from +22 up.", "It is a half-metal, with its gap in the minority spin."]}}